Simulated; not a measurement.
{"formula": "Ta2Ni2Rh", "space_group": "P4/mbm", "property": "Bader charges", "method": {"name": "r²SCAN, with Bader's analysis of the density", "program": "our DFT code", "known_error": "In our tests on over 100 crystals, our DFT code's and VASP's mean charges of an element differed by 0.01 e in the median, and by about 0.3 e at most, in perchlorates, where our DFT code's match a calculation with all the electrons."}, "notes": ["A Bader charge is not an oxidation state: in a salt it's usually smaller, and in an alloy it also counts how the atoms share the space.", "Our own script averages the atoms' charges, and gives any maximum of the density on a bond between two like atoms of a non-metal or metalloid to those atoms.", "Electrons between the atoms, as in an electride, count as an atom's unless the density has a maximum there.", "The values leave out spin–orbit coupling."], "structure": {"cell": {"a": 6.714, "c": 3.109}, "sites": [["Ta", "4g", 0.1762, 0.6762, 0], ["Ni", "4h", 0.3753, 0.8753, 0.5], ["Rh", "2b", 0, 0, 0.5]], "relaxed_in": "r²SCAN", "starting_structure": "a calculated one from the Alexandria database"}, "values": {"mean_charges_e": {"Ta": 1.43, "Ni": -0.99, "Rh": -0.88}, "mean_basin_volumes_Å3": {"Ta": 13.0, "Ni": 13.0, "Rh": 18.0}}, "ground_state": {"method": "r²SCAN", "program": "our DFT code", "energy_above_hull_meV_per_atom": 21, "magnetic_order": "none"}, "run_times": {"this_property": ["Our DFT code, r²SCAN single point with Bader charges (10 atoms, 648 k-points): 45 s on 4 vCPUs (AMD EPYC)."]}}